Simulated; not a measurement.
{"formula": "C18H17BrN2O2", "space_group": "P2_1", "property": "band gap", "method": {"name": "HSE06, without phonons or spin–orbit coupling, but for the values that name the coupling", "program": "dft", "known_error": "In our tests on crystals of molecules or rare-gas atoms, HSE06's gap was 2 to 4.6 eV narrower than our G₀W₀'s and 3.8 narrower than one measured band gap, though 0.3 above one edge of absorption."}, "notes": ["Coordinates of k are in the reciprocal axes of the conventional cell."], "structure": {"cell": {"a": 4.398, "b": 9.325, "c": 18.249, "beta": 94.63}, "sites": [["C", "2a", 0.0085, 0, 0.05], ["C", "2a", 0.0185, 0.5613, 0.8814], ["C", "2a", 0.1349, 0.9256, 0.5748], ["C", "2a", 0.1155, 0.5115, 0.6984], ["C", "2a", 0.1635, 0.005, 0.1861], ["C", "2a", 0.1595, 0.553, 0.0121], ["C", "2a", 0.1439, 0.2068, 0.8193], ["C", "2a", 0.1619, 0.3121, 0.7659], ["C", "2a", 0.2158, 0.6771, 0.8754], ["C", "2a", 0.2455, 0.3849, 0.5289], ["C", "2a", 0.2985, 0.0794, 0.8102], ["C", "2a", 0.3056, 0.4233, 0.6625], ["C", "2a", 0.3587, 0.6671, 0.0056], ["C", "2a", 0.3365, 0.294, 0.7043], ["C", "2a", 0.3861, 0.7291, 0.937], ["C", "2a", 0.4414, 0.4575, 0.592], ["C", "2a", 0.4655, 0.0608, 0.7487], ["C", "2a", 0.4914, 0.1647, 0.6957], ["H", "2a", -0.0719, 0.4739, 0.3742], ["H", "2a", 0.0108, 0.2218, 0.8662], ["H", "2a", 0.0766, 0.5792, 0.4987], ["H", "2a", 0.0341, 0.6178, 0.6838], ["H", "2a", 0.1341, 0.505, 0.0654], ["H", "2a", 0.1654, 0.9117, 0.0446], ["H", "2a", 0.3687, -0.0425, 0.5669], ["H", "2a", 0.1246, 0.8095, 0.5791], ["H", "2a", 0.2991, 0.0902, 0.2137], ["H", "2a", 0.2376, 0.726, 0.8221], ["H", "2a", 0.3233, 0.9224, 0.1709], ["H", "2a", 0.286, -0.0066, 0.8497], ["H", "2a", 0.3311, 0.9086, 0.4077], ["H", "2a", 0.3788, 0.6464, 0.3514], ["H", "2a", 0.4248, 0.1388, 0.4539], ["H", "2a", 0.4942, 0.7071, 0.0535], ["H", "2a", 0.4566, 0.3173, 0.0682], ["O", "2a", 0.2536, 0.2525, 0.5218], ["O", "2a", 0.4526, 0.6081, 0.5855], ["N", "2a", 0.0275, 0.4447, 0.7604], ["N", "2a", 0.07, 0.4729, 0.4864], ["Br", "2a", 0.3475, 0.3789, 0.2639]], "relaxed_in": "r²SCAN+rVV10", "starting_structure": "a measured one from the Crystallography Open Database"}, "values": {"band_gap_eV": 4.07, "gap_type": "indirect", "valence_top_at": "zone-boundary point k = (0.5, 0, −0.5)", "conduction_bottom_at": "zone-boundary point k = (0, 0, 0.5)", "least_direct_gap_eV": 4.25, "least_direct_gap_at": "zone-boundary point k = (0, 0, 0.5)", "band_gap_with_spin_orbit_eV": 4.07}, "ground_state": {"method": "r²SCAN+rVV10", "program": "dft", "energy_above_hull_meV_per_atom": 209, "band_gap_eV": 3.31, "magnetic_order": "none"}, "notes_on_the_results": {"notes": ["Spin–orbit coupling doesn't change the gap in r²SCAN on this structure, and so is taken not to change HSE06's.", "The remaining notes are on the crystal's structure and ground state.", "Its volume ends 6% smaller than in the measured structure from which it began. The calculation leaves out thermal and zero-point expansion."]}, "run_times": {"this_property": ["HSE06 single point with band energies (80 atoms, 10 k-points, bands at 7 k-points): 57 s on 32 vCPUs (Intel Xeon).", "r²SCAN single point, 2 runs (80 atoms): 15 s (16 k-points) and 20 s (48 k-points) on 16 vCPUs (AMD EPYC).", "r²SCAN single point with band energies, 2 runs (80 atoms, 16 k-points): 26 s (bands at 38 k-points) and 34 s (bands at 28 k-points) on 16 vCPUs (AMD EPYC).", "r²SCAN+SOC single point with band energies (80 atoms, 16 k-points, with a search for the band edges over many further k-points): 3.2 min on 16 vCPUs (AMD EPYC).", "Together these used 1.8 vCPU-hours.", "Of these, the runs added for a study of the band edges with spin–orbit coupling (methods run: r²SCAN, r²SCAN+SOC) used 76 vCPU-minutes.", "A calculation may also rest on runs that weren't added for it."]}}